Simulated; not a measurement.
{"formula": "Cu2NiSiSe4", "space_group": "Fmm2", "property": "magnetic ground state among collinear orders", "method": {"name": "r²SCAN", "program": "dft", "known_error": "On metals of V to Ni other than oxides and halides in our tests, it told rightly whether a magnet has a net moment or is an antiferromagnet in 82 of 96, made strong magnets' net moments 14% too large on average, and gave moments to 13 of 22 that have no magnetic order. Its competing phases and elements may have used any of our builds. Put on one zero, their energies agreed within 0.13 meV per atom in nine of ten, but about one magnetic run in fifty ended in another state."}, "notes": ["The moments are spins alone, and a site's is that within a sphere whose radius is about 0.4 of its atom's shortest bond.", "A label such as Se1 counts that element's sites, in the structure's order.", "Plain r²SCAN's moments in the antiferromagnetic metals that we tested were about right where the measured ones are large, but 1 to 2 μB too high where those are about 2 μB or less. Plain r²SCAN also gives moments, small or large, to many metals that have no magnetic order.", "Without a U, r²SCAN can turn an insulating sulfide or selenide with moments into a metal, as r²SCAN did GaV₄S₈ in our tests, though most such metals had no gap in HSE06 either."], "caution": "Some of these results are doubtful; see the notes after them.", "structure": {"cell": {"a": 7.658, "b": 7.923, "c": 10.821}, "sites": [["Cu", "8b", 0.25, 0.25, 0], ["Ni", "4a", 0, 0, 0.2398], ["Si", "4a", 0, 0, 0.7539], ["Se", "8c", 0, 0.2383, 0.6318], ["Se", "8d", 0.2477, 0, 0.8762]], "relaxed_in": "r²SCAN", "starting_structure": "a calculated one from the Alexandria database"}, "values": {"magnetic_order": "antiferromagnetic", "kind_of_order_is_decided_in_this_method": true, "net_moment_μB_per_formula_unit": 0.0, "site_moments_μB": {"Cu": [0.04, -0.04, 0.0], "Ni": [1.23, -1.23], "Se1": [0.04, -0.04], "Se2": [0.05, -0.05]}, "list_of_orders_from_another_structure_or_filling": [{"order": "spins opposed in half of the Ni–Ni pairs at 5.50 Å and 3/4 at 6.65 Å", "energy_meV_per_magnetic_atom": -36}, {"order": "the ground state's order (spins opposed in 3/4 of the Ni–Ni pairs at 5.50 Å and half at 6.65 Å)", "energy_meV_per_magnetic_atom": -34}, {"order": "spins opposed in all of the Ni–Ni pairs at 5.50 Å and half at 6.65 Å", "energy_meV_per_magnetic_atom": -33}, {"order": "spins opposed in none of the Ni–Ni pairs at 5.50 Å and all at 6.65 Å", "energy_meV_per_magnetic_atom": -18.3}, {"order": "parallel spins", "energy_meV_per_magnetic_atom": 0}]}, "ground_state": {"method": "r²SCAN", "program": "dft", "energy_above_hull_meV_per_atom": 39}, "notes_on_the_results": {"notes": ["By their coarse meshes of k-points, the list's energies can be several meV off.", "The runs in the list of orders had another structure, spin state or filling of the orbitals than the ground state, so their energies don't measure the coupling of its spins.", "The crystal's relaxation began in space group I-42m with 8 atoms in the primitive cell, and didn't keep that symmetry.", "Spins are opposed in 3/4 of the Ni–Ni pairs at 5.51 Å and in 3/4 at 6.63 Å.", "This is the lowest state found from nine collinear starts. The list's distances and energies, per Ni, are from rougher runs with fewer k-points, on the structure to which parallel spins first relaxed. With the two compared states relaxed and with the full k-points, this state lies 27 meV per Ni below parallel spins. The order that is lowest in the list ends 10.3 meV per Ni above this one. The list leaves out further states, from −13.2 up.", "Parallel spins gain 71 meV per Ni on leaving the crystal's symmetry, under which the electrons share a degenerate level's orbitals equally. That comes from filling some of those orbitals rather than others, together with the distortion, and mostly from the filling if the atoms hardly move. The comparison of the orders allows for it."]}}